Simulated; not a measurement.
{"formula": "ScMnZn17", "space_group": "R3m", "property": "plasma frequency and Fermi velocity", "method": {"name": "r²SCAN", "program": "The DFT code and BoltzTraP2 26.3.1", "known_error": "In our tests on 28 metals, its plasma frequencies missed the measured ones by 13% in the median and were mostly too high, most of all in the magnets Fe and FeSn, at 1.7 and 2.6 times the measured."}, "notes": ["BoltzTraP2 interpolated the bands from 552 irreducible k-points. The sums over the Fermi surface are at 300 K, without spin–orbit coupling. The plasma frequency is Drude's, unscreened. All electrons are taken to have one mean free path λ, which isn't calculated. Correlations that make electrons heavier are left out.", "These are the figures of the magnetic order that is given, and can change much with that order.", "The remaining notes are on the crystal's structure and ground state.", "r²SCAN can give a metal moments that are too large, or that the real one lacks, and can choose the wrong order."], "structure": {"cell": {"a": 8.698, "c": 12.946}, "sites": [["Sc", "3a", 0, 0, -0.0008], ["Mn", "3a", 0, 0, 0.2867], ["Zn", "3a", 0, 0, 0.5612], ["Zn", "3a", 0, 0, 0.7636], ["Zn", "9b", 0.1622, 0.8378, 0.1503], ["Zn", "9b", 0.1695, 0.8305, 0.5006], ["Zn", "9b", 0.171, 0.829, 0.8409], ["Zn", "18c", 0.0271, 0.3548, 0.3305]], "relaxed_in": "r²SCAN", "starting_structure": "a calculated one from the Alexandria database"}, "values": {"plasma_frequency_eV": 4.01, "rms_fermi_velocity_1e5_m_per_s": 6.09, "resistivity_times_mean_free_path_1e-16_ohm_m2": 20.1, "lowest_plasma_frequency_eV": 3.83, "highest_plasma_frequency_eV": 4.35, "resistivity_times_mean_free_path_along_best_axis_1e-16_ohm_m2": 17.7, "resistivity_times_mean_free_path_along_worst_axis_1e-16_ohm_m2": 21.5, "spin_polarisation_of_current_percent": -5}, "ground_state": {"method": "r²SCAN", "program": "dft", "energy_above_hull_meV_per_atom": 42, "magnetic_order": "ferromagnetic"}, "notes_on_the_results": {"notes": ["The plasma frequency is 3.83 eV in the ab plane and 4.35 along c, with a root mean square of 4.01.", "The resistivity times λ is 21.5 × 10⁻¹⁶ Ω m² in the ab plane and 17.7 along c, with a harmonic mean of 20.1.", "The mean plasma frequency is 2.76 eV for the majority spin and 2.91 eV for the minority spin, which add in squares. In these sums the two spins have 0.11 and 0.13 states per eV and atom, with root-mean-square velocities of 6.19 and 6.01 × 10⁵ m/s. With one relaxation time, the current's spin polarisation is 5%, in favour of the minority spin."]}, "run_times": {"this_property": ["r²SCAN single point with band energies, 7 runs (19 atoms, 8×8×8 k-mesh, spin-polarised): from 38 s (bands at 44 k-points) to 5.1 min (bands at 552 k-points) on 16 vCPUs, summing to 14 min.", "BoltzTraP2, band interpolation and Boltzmann transport, 4 runs (19 atoms): from 5 s (13 bands, 44 irreducible k-points) to 11 s (13 bands, 266 irreducible k-points) on 4 vCPUs (AMD EPYC), summing to 33 s.", "Together these used 3.9 vCPU-hours."]}}